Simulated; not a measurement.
{"material": "amorphous SiSnO₄ on GaN", "family": "amorphous insulators on GaN and silicon carbide", "design": {"channel": "GaN", "host": "Sn", "guest": "Si", "share": 0.5, "nitrogen": 0}, "what": "one periodic stack of amorphous SiSnO₄ and GaN(0001), with two interfaces", "formula": "Ga120Sn20H18N120O89Si20", "method": "Quenched from the melt with the learned potential PET-MAD, and partly relaxed in r²SCAN with the channel's inner planes held. The barriers use this stack's line-up, HSE06 edges for the channel, and dielectric-dependent PBE0 edges for the vibrating glass. The channel is two mirrored halves, whose backs are capped with hydrogen and face each other across a gap.", "check_against_measurements": {"summary": "Barriers for holes were compared with 18 photoemission values from three groups, mostly of simple oxides on GaN. A change of insulator within one group's values was 0.63 eV off, against 1.03 eV for predicting no change, but among the metal oxides alone it was hardly better than predicting no change. Barriers for electrons failed the same check (1.6 eV off, no better than no change), and oxynitrides, the interface's own dipole and the other properties are unchecked.", "properties": {"barrier for holes": {"bar": "missed, with an error in a change of 0.63 eV, where 0.5 was allowed and predicting no change gives 1.03", "least_change_taken_as_resolved": "0.65 eV"}}, "failed": {"barrier for electrons": "an error in a change of 1.63 eV, against a bar of 0.50 and 1.60 for predicting no change"}}, "caveats": ["The hybrid's gaps of these glasses can miss those of real films by about 2 eV either way. Silica's is 9.9 eV against a measured 8.9 (Afanas'ev and Stesmans, 2000), and MgO's barriers on GaN are 2.3 eV for holes and 0.1 for electrons, against a measured 1.2 and 2.8 (Supardan and colleagues, 2019)."], "caution": "Some of these results are doubtful; see the notes after them.", "against_photoemission": "This very pair wasn't compared. In the check's SiO₂ on GaN, the barrier for holes is within 0.1 eV of the median of 2 series of measurements (whose values span 1.2 eV). This design may miss by another amount.", "quench_ps": 13.8, "barriers_ev": {"electrons": -0.209, "holes": 2.613}, "r2scan_gap_at_one_k_point_ev": 1.239, "largest_force_left_ev_angstrom": 0.086, "structure_from_learned_potential": {"lattice_angstrom": [[9.567, 5.524, 0.0], [-9.567, 5.524, 0.0], [0.0, 0.0, 48.144]], "sites_fractional": [["Ga", 0.9913, 0.4897, 0.5822], ["Ga", 0.1889, 0.8411, 0.5845], ["Ga", 0.0014, 0.9994, 0.5827], ["Ga", 0.1624, 0.3279, 0.5798], ["Ga", 0.3219, 0.6585, 0.5843], ["Ga", 0.3312, 0.1721, 0.5825], ["Ga", 0.499, 0.5007, 0.5827], ["Ga", 0.664, 0.8342, 0.5856], ["Ga", 0.4992, 0.9909, 0.5859], ["Ga", 0.6602, 0.3271, 0.5825], ["Ga", 0.8335, 0.6655, 0.5845], ["Ga", 0.8124, 0.1456, 0.5812], ["N", 0.1575, 0.6614, 0.5697], ["N", 0.3393, 0.0108, 0.569], ["N", 0.1627, 0.1643, 0.5673], ["N", 0.3296, 0.4958, 0.5692], ["N", 0.4929, 0.8209, 0.5705], ["N", 0.4995, 0.336, 0.5693], ["N", 0.6699, 0.67, 0.57], ["N", 0.8317, 0.9906, 0.569], ["N", 0.6584, 0.1629, 0.5677], ["N", 0.8295, 0.4974, 0.5704], ["N", 0.008, 0.8316, 0.5727], ["N", 0.9891, 0.321, 0.5695], ["Ga", 0.1659, 0.6666, 0.5293], ["Ga", 0.3348, 0.0019, 0.5293], ["Ga", 0.1664, 0.166, 0.528], ["Ga", 0.3338, 0.5004, 0.529], ["Ga", 0.4996, 0.8319, 0.53], ["Ga", 0.4998, 0.3336, 0.5291], ["Ga", 0.6674, 0.6681, 0.5298], ["Ga", 0.8328, 0.9979, 0.5289], ["Ga", 0.6647, 0.1658, 0.5284], ["Ga", 0.8325, 0.4999, 0.5294], ["Ga", 0.0018, 0.8328, 0.5304], ["Ga", 0.9982, 0.3314, 0.5287], ["N", 0.0, 0.5, 0.5155], ["N", 0.1667, 0.8333, 0.5155], ["N", 0.0, 0.0, 0.5155], ["N", 0.1667, 0.3333, 0.5155], ["N", 0.3333, 0.6667, 0.5155], ["N", 0.3333, 0.1667, 0.5155], ["N", 0.5, 0.5, 0.5155], ["N", 0.6667, 0.8333, 0.5155], ["N", 0.5, 0.0, 0.5155], ["N", 0.6667, 0.3333, 0.5155], ["N", 0.8333, 0.6667, 0.5155], ["N", 0.8333, 0.1667, 0.5155], ["Ga", 0.0, 0.5, 0.4749], ["Ga", 0.1667, 0.8333, 0.4749], ["Ga", 0.0, 0.0, 0.4749], ["Ga", 0.1667, 0.3333, 0.4749], ["Ga", 0.3333, 0.6667, 0.4749], ["Ga", 0.3333, 0.1667, 0.4749], ["Ga", 0.5, 0.5, 0.4749], ["Ga", 0.6667, 0.8333, 0.4749], ["Ga", 0.5, 0.0, 0.4749], ["Ga", 0.6667, 0.3333, 0.4749], ["Ga", 0.8333, 0.6667, 0.4749], ["Ga", 0.8333, 0.1667, 0.4749], ["N", 0.1667, 0.6667, 0.4616], ["N", 0.3333, 1.0, 0.4616], ["N", 0.1667, 0.1667, 0.4616], ["N", 0.3333, 0.5, 0.4616], ["N", 0.5, 0.8333, 0.4616], ["N", 0.5, 0.3333, 0.4616], ["N", 0.6667, 0.6667, 0.4616], ["N", 0.8333, 1.0, 0.4616], ["N", 0.6667, 0.1667, 0.4616], ["N", 0.8333, 0.5, 0.4616], ["N", 0.0, 0.8333, 0.4616], ["N", 1.0, 0.3333, 0.4616], ["Ga", 0.1667, 0.6667, 0.421], ["Ga", 0.3333, 1.0, 0.421], ["Ga", 0.1667, 0.1667, 0.421], ["Ga", 0.3333, 0.5, 0.421], ["Ga", 0.5, 0.8333, 0.421], ["Ga", 0.5, 0.3333, 0.421], ["Ga", 0.6667, 0.6667, 0.421], ["Ga", 0.8333, 1.0, 0.421], ["Ga", 0.6667, 0.1667, 0.421], ["Ga", 0.8333, 0.5, 0.421], ["Ga", 0.0, 0.8333, 0.421], ["Ga", 1.0, 0.3333, 0.421], ["N", 0.0, 0.5, 0.4077], ["N", 0.1667, 0.8333, 0.4077], ["N", 0.0, 0.0, 0.4077], ["N", 0.1667, 0.3333, 0.4077], ["N", 0.3333, 0.6667, 0.4077], ["N", 0.3333, 0.1667, 0.4077], ["N", 0.5, 0.5, 0.4077], ["N", 0.6667, 0.8333, 0.4077], ["N", 0.5, 0.0, 0.4077], ["N", 0.6667, 0.3333, 0.4077], ["N", 0.8333, 0.6667, 0.4077], ["N", 0.8333, 0.1667, 0.4077], ["Ga", 0.0, 0.5, 0.367], ["Ga", 0.1667, 0.8333, 0.367], ["Ga", 0.0, 0.0, 0.367], ["Ga", 0.1667, 0.3333, 0.367], ["Ga", 0.3333, 0.6667, 0.367], ["Ga", 0.3333, 0.1667, 0.367], ["Ga", 0.5, 0.5, 0.367], ["Ga", 0.6667, 0.8333, 0.367], ["Ga", 0.5, 0.0, 0.367], ["Ga", 0.6667, 0.3333, 0.367], ["Ga", 0.8333, 0.6667, 0.367], ["Ga", 0.8333, 0.1667, 0.367], ["N", 0.1667, 0.6667, 0.3537], ["N", 0.3333, 1.0, 0.3537], ["N", 0.1667, 0.1667, 0.3537], ["N", 0.3333, 0.5, 0.3537], ["N", 0.5, 0.8333, 0.3537], ["N", 0.5, 0.3333, 0.3537], ["N", 0.6667, 0.6667, 0.3537], ["N", 0.8333, 1.0, 0.3537], ["N", 0.6667, 0.1667, 0.3537], ["N", 0.8333, 0.5, 0.3537], ["N", 0.0, 0.8333, 0.3537], ["N", 1.0, 0.3333, 0.3537], ["H", 0.3333, 1.0, 0.3325], ["H", 0.1667, 0.1667, 0.3325], ["H", 0.3333, 0.5, 0.3325], ["H", 0.5, 0.8333, 0.3325], ["H", 0.6667, 0.6667, 0.3325], ["H", 0.6667, 0.1667, 0.3325], ["H", 0.8333, 0.5, 0.3325], ["H", 0.0, 0.8333, 0.3325], ["H", 1.0, 0.3333, 0.3325], ["Ga", 0.9998, 0.5052, 0.0], ["Ga", 0.1772, 0.84, 0.0004], ["Ga", 0.0099, 0.0115, 0.9991], ["Ga", 0.1708, 0.3381, 0.0014], ["Ga", 0.3333, 0.6653, 0.0004], ["Ga", 0.3374, 0.1708, 0.0011], ["Ga", 0.5031, 0.5089, 0.0002], ["Ga", 0.6738, 0.8536, 0.0006], ["Ga", 0.517, 0.0068, 0.9984], ["Ga", 0.6757, 0.3429, 0.0001], ["Ga", 0.8367, 0.6755, 0.0006], ["Ga", 0.8346, 0.1624, 0.9969], ["N", 0.1687, 0.6691, 0.0129], ["N", 0.3441, 0.0043, 0.0136], ["N", 0.1737, 0.1728, 0.0146], ["N", 0.335, 0.5034, 0.0146], ["N", 0.497, 0.8325, 0.0132], ["N", 0.5063, 0.3413, 0.0122], ["N", 0.6708, 0.6801, 0.0126], ["N", 0.845, 0.0072, 0.0147], ["N", 0.675, 0.1763, 0.0128], ["N", 0.8384, 0.5098, 0.0147], ["N", 0.0092, 0.8421, 0.0117], ["N", 0.9984, 0.3368, 0.0123], ["Ga", 0.1668, 0.6667, 0.0537], ["Ga", 0.3355, 0.0006, 0.0536], ["Ga", 0.1671, 0.1669, 0.0542], ["Ga", 0.3333, 0.5002, 0.0543], ["Ga", 0.4993, 0.8334, 0.0537], ["Ga", 0.5011, 0.3343, 0.0534], ["Ga", 0.6673, 0.669, 0.0534], ["Ga", 0.8352, 0.0016, 0.0542], ["Ga", 0.6683, 0.1677, 0.0531], ["Ga", 0.8341, 0.5009, 0.0543], ["Ga", 0.0015, 0.8353, 0.0531], ["Ga", 0.9985, 0.3329, 0.053], ["N", 0.0, 0.5, 0.0672], ["N", 0.1667, 0.8333, 0.0672], ["N", 0.0, 0.0, 0.0672], ["N", 0.1667, 0.3333, 0.0672], ["N", 0.3333, 0.6667, 0.0672], ["N", 0.3333, 0.1667, 0.0672], ["N", 0.5, 0.5, 0.0672], ["N", 0.6667, 0.8333, 0.0672], ["N", 0.5, 0.0, 0.0672], ["N", 0.6667, 0.3333, 0.0672], ["N", 0.8333, 0.6667, 0.0672], ["N", 0.8333, 0.1667, 0.0672], ["Ga", 0.0, 0.5, 0.1079], ["Ga", 0.1667, 0.8333, 0.1079], ["Ga", 0.0, 0.0, 0.1079], ["Ga", 0.1667, 0.3333, 0.1079], ["Ga", 0.3333, 0.6667, 0.1079], ["Ga", 0.3333, 0.1667, 0.1079], ["Ga", 0.5, 0.5, 0.1079], ["Ga", 0.6667, 0.8333, 0.1079], ["Ga", 0.5, 0.0, 0.1079], ["Ga", 0.6667, 0.3333, 0.1079], ["Ga", 0.8333, 0.6667, 0.1079], ["Ga", 0.8333, 0.1667, 0.1079], ["N", 0.1667, 0.6667, 0.1212], ["N", 0.3333, 1.0, 0.1212], ["N", 0.1667, 0.1667, 0.1212], ["N", 0.3333, 0.5, 0.1212], ["N", 0.5, 0.8333, 0.1212], ["N", 0.5, 0.3333, 0.1212], ["N", 0.6667, 0.6667, 0.1212], ["N", 0.8333, 1.0, 0.1212], ["N", 0.6667, 0.1667, 0.1212], ["N", 0.8333, 0.5, 0.1212], ["N", 0.0, 0.8333, 0.1212], ["N", 1.0, 0.3333, 0.1212], ["Ga", 0.1667, 0.6667, 0.1618], ["Ga", 0.3333, 1.0, 0.1618], ["Ga", 0.1667, 0.1667, 0.1618], ["Ga", 0.3333, 0.5, 0.1618], ["Ga", 0.5, 0.8333, 0.1618], ["Ga", 0.5, 0.3333, 0.1618], ["Ga", 0.6667, 0.6667, 0.1618], ["Ga", 0.8333, 1.0, 0.1618], ["Ga", 0.6667, 0.1667, 0.1618], ["Ga", 0.8333, 0.5, 0.1618], ["Ga", 0.0, 0.8333, 0.1618], ["Ga", 1.0, 0.3333, 0.1618], ["N", 0.0, 0.5, 0.1751], ["N", 0.1667, 0.8333, 0.1751], ["N", 0.0, 0.0, 0.1751], ["N", 0.1667, 0.3333, 0.1751], ["N", 0.3333, 0.6667, 0.1751], ["N", 0.3333, 0.1667, 0.1751], ["N", 0.5, 0.5, 0.1751], ["N", 0.6667, 0.8333, 0.1751], ["N", 0.5, 0.0, 0.1751], ["N", 0.6667, 0.3333, 0.1751], ["N", 0.8333, 0.6667, 0.1751], ["N", 0.8333, 0.1667, 0.1751], ["Ga", 0.0, 0.5, 0.2158], ["Ga", 0.1667, 0.8333, 0.2158], ["Ga", 0.0, 0.0, 0.2158], ["Ga", 0.1667, 0.3333, 0.2158], ["Ga", 0.3333, 0.6667, 0.2158], ["Ga", 0.3333, 0.1667, 0.2158], ["Ga", 0.5, 0.5, 0.2158], ["Ga", 0.6667, 0.8333, 0.2158], ["Ga", 0.5, 0.0, 0.2158], ["Ga", 0.6667, 0.3333, 0.2158], ["Ga", 0.8333, 0.6667, 0.2158], ["Ga", 0.8333, 0.1667, 0.2158], ["N", 0.1667, 0.6667, 0.2291], ["N", 0.3333, 1.0, 0.2291], ["N", 0.1667, 0.1667, 0.2291], ["N", 0.3333, 0.5, 0.2291], ["N", 0.5, 0.8333, 0.2291], ["N", 0.5, 0.3333, 0.2291], ["N", 0.6667, 0.6667, 0.2291], ["N", 0.8333, 1.0, 0.2291], ["N", 0.6667, 0.1667, 0.2291], ["N", 0.8333, 0.5, 0.2291], ["N", 0.0, 0.8333, 0.2291], ["N", 1.0, 0.3333, 0.2291], ["H", 0.3333, 1.0, 0.2503], ["H", 0.1667, 0.1667, 0.2503], ["H", 0.3333, 0.5, 0.2503], ["H", 0.5, 0.8333, 0.2503], ["H", 0.6667, 0.6667, 0.2503], ["H", 0.6667, 0.1667, 0.2503], ["H", 0.8333, 0.5, 0.2503], ["H", 0.0, 0.8333, 0.2503], ["H", 1.0, 0.3333, 0.2503], ["O", 0.566, 0.7518, 0.9334], ["O", 0.0467, 0.6602, 0.6668], ["O", 0.4304, 0.6278, 0.7985], ["O", 0.6603, 0.2197, 0.9129], ["O", 0.8017, 0.6479, 0.6231], ["Si", 0.242, 0.7952, 0.8467], ["O", 0.3522, 0.5143, 0.9165], ["O", 0.6723, 0.0228, 0.6092], ["O", 0.5174, 0.723, 0.751], ["Si", 0.6, 0.1798, 0.7509], ["O", 0.2993, 0.2048, 0.6181], ["O", 0.7303, 0.3696, 0.9631], ["O", 0.139, 0.3152, 0.6214], ["Sn", 0.8679, 0.8266, 0.7194], ["O", 0.1287, 0.5762, 0.7126], ["O", 0.3834, 0.8229, 0.7814], ["Si", 0.4307, 0.6042, 0.9434], ["O", 0.3071, 0.1269, 0.9642], ["O", 0.0027, 0.5414, 0.7606], ["O", 0.8809, 0.4318, 0.8653], ["O", 0.8925, 0.2095, 0.8362], ["O", 0.4173, 0.3073, 0.8336], ["O", 0.3382, 0.0176, 0.9174], ["Si", 0.0374, 0.1972, 0.9488], ["O", 0.3224, 0.7515, 0.9068], ["Sn", 0.3207, 0.9609, 0.7854], ["O", 0.7873, 0.9425, 0.7372], ["Si", 0.343, 0.0179, 0.9505], ["O", 0.5996, 0.4234, 0.8739], ["O", 0.527, 0.1163, 0.7825], ["O", 0.782, 0.5425, 0.7932], ["O", 0.6622, 0.6026, 0.6674], ["O", 0.1577, 0.4705, 0.8668], ["Sn", 0.8681, 0.708, 0.8167], ["O", 0.0853, 0.795, 0.9094], ["O", 0.7455, 0.6757, 0.7508], ["O", 0.9666, 0.4234, 0.621], ["O", 0.2315, 0.9188, 0.7488], ["O", 0.4845, 0.5278, 0.9637], ["Si", 0.1617, 0.1902, 0.8902], ["O", 0.0554, 0.9901, 0.7178], ["O", 0.4989, 0.048, 0.9598], ["O", 0.097, 0.6643, 0.8581], ["O", 0.15, 0.309, 0.8124], ["O", 0.9999, 0.0484, 0.9625], ["Sn", 0.8867, 0.7019, 0.8949], ["O", 0.1147, 0.4568, 0.6656], ["Si", 0.4467, 0.3909, 0.8627], ["Si", 0.0936, 0.4947, 0.7417], ["Si", 0.1467, 0.6061, 0.6797], ["O", 0.0842, 0.1971, 0.8633], ["O", 0.4553, 0.41, 0.7725], ["Si", 0.3785, 0.6867, 0.7711], ["O", 0.794, 0.8012, 0.9061], ["O", 0.666, 0.8669, 0.6863], ["Sn", 0.1116, 0.9825, 0.6785], ["O", 0.5677, 0.7701, 0.878], ["Si", 0.3427, 0.9673, 0.7234], ["O", 0.8224, 0.6505, 0.9632], ["Si", 0.2125, 0.9428, 0.8954], ["Sn", 0.3421, 0.6118, 0.8831], ["Sn", 0.6879, 0.3039, 0.8767], ["Si", 0.6551, 0.6394, 0.6351], ["Sn", 0.7095, 0.1301, 0.8175], ["O", 0.8045, 0.2086, 0.7823], ["O", 0.2416, 0.5544, 0.7588], ["Si", 0.0495, 0.0169, 0.7915], ["O", 0.0476, 0.5255, 0.9084], ["Sn", 0.6915, 0.0995, 0.9383], ["O", 0.341, 0.87, 0.6112], ["Si", 0.6648, 0.8293, 0.9065], ["Sn", 0.8842, 0.1473, 0.7527], ["Sn", 0.778, 0.2951, 0.6454], ["Sn", 0.5883, 0.6118, 0.777], ["Sn", 0.3156, 0.3037, 0.8006], ["O", 0.0224, 0.1003, 0.7677], ["O", 0.8921, 0.2116, 0.9552], ["O", 0.4652, 0.1258, 0.7306], ["O", 0.4073, 0.8634, 0.7231], ["O", 0.6784, 0.6968, 0.8146], ["O", 0.6699, 0.7974, 0.627], ["O", 0.3284, 0.2986, 0.8858], ["O", 0.907, 0.8233, 0.6772], ["O", 0.4397, 0.5359, 0.8558], ["O", 0.2804, 0.9245, 0.8675], ["O", 0.6824, 0.1002, 0.7367], ["Si", 0.1213, 0.4481, 0.6325], ["O", 0.3025, 0.7261, 0.6713], ["O", 0.0119, 0.0445, 0.6193], ["O", 0.8957, 0.7485, 0.8557], ["O", 0.2139, 0.8467, 0.8174], ["O", 0.1607, 0.3312, 0.9641], ["O", 0.1379, 0.0331, 0.8913], ["O", 0.2285, 0.8521, 0.9611], ["O", 0.9841, 0.8495, 0.7885], ["O", 0.3588, 0.7426, 0.8472], ["O", 0.6397, 0.9297, 0.8178], ["O", 0.7861, 0.4125, 0.6757], ["Sn", 0.8498, 0.6138, 0.6717], ["O", 0.1516, 0.168, 0.6652], ["Si", 0.8339, 0.5225, 0.9502], ["O", 0.9913, 0.0393, 0.8208], ["Sn", 0.3275, 0.8967, 0.6528], ["O", 0.0189, 0.3278, 0.7368], ["O", 0.2411, 0.5831, 0.6179], ["O", 0.9995, 0.5592, 0.9608], ["O", 0.2269, 0.0928, 0.7929], ["O", 0.3202, 0.6458, 0.9608], ["Sn", 0.5412, 0.7461, 0.8345], ["Si", 0.0269, 0.1936, 0.833], ["Si", 0.0427, 0.5136, 0.8748], ["O", 0.6095, 0.176, 0.845], ["O", 0.1753, 0.9332, 0.6435], ["O", 0.7216, 0.9937, 0.9093], ["O", 0.2785, 0.964, 0.693], ["O", 0.8822, 0.6453, 0.7153], ["O", 0.6883, 0.3448, 0.7478], ["O", 0.6442, 0.293, 0.6196], ["Si", 0.1542, 0.1738, 0.6319], ["O", 0.5144, 0.5279, 0.62], ["O", 0.8293, 0.1574, 0.6568], ["Sn", 0.173, 0.673, 0.9348], ["O", 0.6796, 0.9924, 0.9744], ["Sn", 0.6747, 0.9623, 0.6498], ["Sn", 0.83, 0.5398, 0.7522], ["Sn", 0.5962, 0.8956, 0.7214], ["O", 0.8116, 0.5291, 0.9167], ["O", 0.0827, 0.2091, 0.9166], ["O", 0.53, 0.0122, 0.6597]]}, "structure_after_r2scan": {"lattice_angstrom": [[9.567, 5.524, 0.0], [-9.567, 5.524, 0.0], [0.0, 0.0, 48.144]], "sites_fractional": [["Ga", 0.9916, 0.4876, 0.582], ["Ga", 0.1871, 0.8391, 0.5846], ["Ga", 0.0012, 0.9978, 0.5826], ["Ga", 0.1622, 0.3263, 0.5796], ["Ga", 0.3216, 0.6573, 0.5844], ["Ga", 0.3314, 0.1696, 0.582], ["Ga", 0.4971, 0.4981, 0.5822], ["Ga", 0.6635, 0.8325, 0.585], ["Ga", 0.4982, 0.9887, 0.5858], ["Ga", 0.6602, 0.3238, 0.5826], ["Ga", 0.8318, 0.6623, 0.5844], ["Ga", 0.8123, 0.1441, 0.5812], ["N", 0.1575, 0.6598, 0.5699], ["N", 0.3385, 0.0076, 0.5691], ["N", 0.1629, 0.163, 0.5673], ["N", 0.3286, 0.4948, 0.5691], ["N", 0.4932, 0.8201, 0.5706], ["N", 0.5001, 0.334, 0.5694], ["N", 0.6688, 0.668, 0.5702], ["N", 0.8313, 0.9891, 0.5691], ["N", 0.6578, 0.1594, 0.5678], ["N", 0.8293, 0.495, 0.5706], ["N", 0.0062, 0.8292, 0.5729], ["N", 0.9891, 0.3193, 0.5696], ["Ga", 0.1659, 0.6665, 0.5292], ["Ga", 0.3348, 0.0015, 0.5291], ["Ga", 0.1665, 0.166, 0.5279], ["Ga", 0.3336, 0.5004, 0.5288], ["Ga", 0.4995, 0.8319, 0.5298], ["Ga", 0.5, 0.3333, 0.529], ["Ga", 0.6673, 0.6679, 0.5296], ["Ga", 0.8329, 0.9979, 0.5287], ["Ga", 0.6646, 0.1654, 0.5284], ["Ga", 0.8325, 0.4995, 0.5294], ["Ga", 0.0015, 0.8325, 0.5303], ["Ga", 0.9981, 0.3311, 0.5286], ["N", 0.0, 0.5, 0.5155], ["N", 0.1667, 0.8333, 0.5155], ["N", 0.0, 0.0, 0.5155], ["N", 0.1667, 0.3333, 0.5155], ["N", 0.3333, 0.6667, 0.5155], ["N", 0.3333, 0.1667, 0.5155], ["N", 0.5, 0.5, 0.5155], ["N", 0.6667, 0.8333, 0.5155], ["N", 0.5, 0.0, 0.5155], ["N", 0.6667, 0.3333, 0.5155], ["N", 0.8333, 0.6667, 0.5155], ["N", 0.8333, 0.1667, 0.5155], ["Ga", 0.0, 0.5, 0.4749], ["Ga", 0.1667, 0.8333, 0.4749], ["Ga", 0.0, 0.0, 0.4749], ["Ga", 0.1667, 0.3333, 0.4749], ["Ga", 0.3333, 0.6667, 0.4749], ["Ga", 0.3333, 0.1667, 0.4749], ["Ga", 0.5, 0.5, 0.4749], ["Ga", 0.6667, 0.8333, 0.4749], ["Ga", 0.5, 0.0, 0.4749], ["Ga", 0.6667, 0.3333, 0.4749], ["Ga", 0.8333, 0.6667, 0.4749], ["Ga", 0.8333, 0.1667, 0.4749], ["N", 0.1667, 0.6667, 0.4616], ["N", 0.3333, 1.0, 0.4616], ["N", 0.1667, 0.1667, 0.4616], ["N", 0.3333, 0.5, 0.4616], ["N", 0.5, 0.8333, 0.4616], ["N", 0.5, 0.3333, 0.4616], ["N", 0.6667, 0.6667, 0.4616], ["N", 0.8333, 1.0, 0.4616], ["N", 0.6667, 0.1667, 0.4616], ["N", 0.8333, 0.5, 0.4616], ["N", 0.0, 0.8333, 0.4616], ["N", 1.0, 0.3333, 0.4616], ["Ga", 0.1667, 0.6667, 0.421], ["Ga", 0.3333, 1.0, 0.421], ["Ga", 0.1667, 0.1667, 0.421], ["Ga", 0.3333, 0.5, 0.421], ["Ga", 0.5, 0.8333, 0.421], ["Ga", 0.5, 0.3333, 0.421], ["Ga", 0.6667, 0.6667, 0.421], ["Ga", 0.8333, 1.0, 0.421], ["Ga", 0.6667, 0.1667, 0.421], ["Ga", 0.8333, 0.5, 0.421], ["Ga", 0.0, 0.8333, 0.421], ["Ga", 1.0, 0.3333, 0.421], ["N", 0.0, 0.5, 0.4077], ["N", 0.1667, 0.8333, 0.4077], ["N", 0.0, 0.0, 0.4077], ["N", 0.1667, 0.3333, 0.4077], ["N", 0.3333, 0.6667, 0.4077], ["N", 0.3333, 0.1667, 0.4077], ["N", 0.5, 0.5, 0.4077], ["N", 0.6667, 0.8333, 0.4077], ["N", 0.5, 0.0, 0.4077], ["N", 0.6667, 0.3333, 0.4077], ["N", 0.8333, 0.6667, 0.4077], ["N", 0.8333, 0.1667, 0.4077], ["Ga", 0.0, 0.5, 0.367], ["Ga", 0.1667, 0.8333, 0.367], ["Ga", 0.0, 0.0, 0.367], ["Ga", 0.1667, 0.3333, 0.367], ["Ga", 0.3333, 0.6667, 0.367], ["Ga", 0.3333, 0.1667, 0.367], ["Ga", 0.5, 0.5, 0.367], ["Ga", 0.6667, 0.8333, 0.367], ["Ga", 0.5, 0.0, 0.367], ["Ga", 0.6667, 0.3333, 0.367], ["Ga", 0.8333, 0.6667, 0.367], ["Ga", 0.8333, 0.1667, 0.367], ["N", 0.1667, 0.6667, 0.3537], ["N", 0.3333, 1.0, 0.3537], ["N", 0.1667, 0.1667, 0.3537], ["N", 0.3333, 0.5, 0.3537], ["N", 0.5, 0.8333, 0.3537], ["N", 0.5, 0.3333, 0.3537], ["N", 0.6667, 0.6667, 0.3537], ["N", 0.8333, 1.0, 0.3537], ["N", 0.6667, 0.1667, 0.3537], ["N", 0.8333, 0.5, 0.3537], ["N", 0.0, 0.8333, 0.3537], ["N", 1.0, 0.3333, 0.3537], ["H", 0.3333, 1.0, 0.3325], ["H", 0.1667, 0.1667, 0.3325], ["H", 0.3333, 0.5, 0.3325], ["H", 0.5, 0.8333, 0.3325], ["H", 0.6667, 0.6667, 0.3325], ["H", 0.6667, 0.1667, 0.3325], ["H", 0.8333, 0.5, 0.3325], ["H", 0.0, 0.8333, 0.3325], ["H", 1.0, 0.3333, 0.3325], ["Ga", 0.9974, 0.5034, 0.0004], ["Ga", 0.1739, 0.8381, 0.0008], ["Ga", 0.008, 0.0118, 0.9986], ["Ga", 0.1692, 0.3374, 0.0011], ["Ga", 0.3318, 0.6647, 0.0007], ["Ga", 0.3357, 0.1695, 0.0006], ["Ga", 0.5013, 0.5082, 0.0001], ["Ga", 0.673, 0.8524, 0.0006], ["Ga", 0.5117, 0.0047, 0.9993], ["Ga", 0.6733, 0.3409, 0.0004], ["Ga", 0.8345, 0.6741, 0.0002], ["Ga", 0.8323, 0.1602, 0.9972], ["N", 0.1668, 0.6678, 0.0129], ["N", 0.341, 0.003, 0.0137], ["N", 0.1727, 0.1723, 0.0141], ["N", 0.3334, 0.5026, 0.0145], ["N", 0.4963, 0.8322, 0.0132], ["N", 0.5043, 0.3402, 0.012], ["N", 0.6694, 0.6789, 0.0124], ["N", 0.8442, 0.0064, 0.0149], ["N", 0.6726, 0.1736, 0.0127], ["N", 0.8364, 0.5085, 0.0145], ["N", 0.0067, 0.8414, 0.0113], ["N", 0.9967, 0.3353, 0.0122], ["Ga", 0.1666, 0.6665, 0.0539], ["Ga", 0.3349, 0.0006, 0.0539], ["Ga", 0.167, 0.1669, 0.054], ["Ga", 0.333, 0.4999, 0.0544], ["Ga", 0.4993, 0.8333, 0.0539], ["Ga", 0.5005, 0.3341, 0.0534], ["Ga", 0.6671, 0.6688, 0.0535], ["Ga", 0.8353, 0.0015, 0.0543], ["Ga", 0.6681, 0.1676, 0.0534], ["Ga", 0.8338, 0.5009, 0.0544], ["Ga", 0.0009, 0.8352, 0.0531], ["Ga", 0.9985, 0.3328, 0.0532], ["N", 0.0, 0.5, 0.0672], ["N", 0.1667, 0.8333, 0.0672], ["N", 0.0, 0.0, 0.0672], ["N", 0.1667, 0.3333, 0.0672], ["N", 0.3333, 0.6667, 0.0672], ["N", 0.3333, 0.1667, 0.0672], ["N", 0.5, 0.5, 0.0672], ["N", 0.6667, 0.8333, 0.0672], ["N", 0.5, 0.0, 0.0672], ["N", 0.6667, 0.3333, 0.0672], ["N", 0.8333, 0.6667, 0.0672], ["N", 0.8333, 0.1667, 0.0672], ["Ga", 0.0, 0.5, 0.1079], ["Ga", 0.1667, 0.8333, 0.1079], ["Ga", 0.0, 0.0, 0.1079], ["Ga", 0.1667, 0.3333, 0.1079], ["Ga", 0.3333, 0.6667, 0.1079], ["Ga", 0.3333, 0.1667, 0.1079], ["Ga", 0.5, 0.5, 0.1079], ["Ga", 0.6667, 0.8333, 0.1079], ["Ga", 0.5, 0.0, 0.1079], ["Ga", 0.6667, 0.3333, 0.1079], ["Ga", 0.8333, 0.6667, 0.1079], ["Ga", 0.8333, 0.1667, 0.1079], ["N", 0.1667, 0.6667, 0.1212], ["N", 0.3333, 1.0, 0.1212], ["N", 0.1667, 0.1667, 0.1212], ["N", 0.3333, 0.5, 0.1212], ["N", 0.5, 0.8333, 0.1212], ["N", 0.5, 0.3333, 0.1212], ["N", 0.6667, 0.6667, 0.1212], ["N", 0.8333, 1.0, 0.1212], ["N", 0.6667, 0.1667, 0.1212], ["N", 0.8333, 0.5, 0.1212], ["N", 0.0, 0.8333, 0.1212], ["N", 1.0, 0.3333, 0.1212], ["Ga", 0.1667, 0.6667, 0.1618], ["Ga", 0.3333, 1.0, 0.1618], ["Ga", 0.1667, 0.1667, 0.1618], ["Ga", 0.3333, 0.5, 0.1618], ["Ga", 0.5, 0.8333, 0.1618], ["Ga", 0.5, 0.3333, 0.1618], ["Ga", 0.6667, 0.6667, 0.1618], ["Ga", 0.8333, 1.0, 0.1618], ["Ga", 0.6667, 0.1667, 0.1618], ["Ga", 0.8333, 0.5, 0.1618], ["Ga", 0.0, 0.8333, 0.1618], ["Ga", 1.0, 0.3333, 0.1618], ["N", 0.0, 0.5, 0.1751], ["N", 0.1667, 0.8333, 0.1751], ["N", 0.0, 0.0, 0.1751], ["N", 0.1667, 0.3333, 0.1751], ["N", 0.3333, 0.6667, 0.1751], ["N", 0.3333, 0.1667, 0.1751], ["N", 0.5, 0.5, 0.1751], ["N", 0.6667, 0.8333, 0.1751], ["N", 0.5, 0.0, 0.1751], ["N", 0.6667, 0.3333, 0.1751], ["N", 0.8333, 0.6667, 0.1751], ["N", 0.8333, 0.1667, 0.1751], ["Ga", 0.0, 0.5, 0.2158], ["Ga", 0.1667, 0.8333, 0.2158], ["Ga", 0.0, 0.0, 0.2158], ["Ga", 0.1667, 0.3333, 0.2158], ["Ga", 0.3333, 0.6667, 0.2158], ["Ga", 0.3333, 0.1667, 0.2158], ["Ga", 0.5, 0.5, 0.2158], ["Ga", 0.6667, 0.8333, 0.2158], ["Ga", 0.5, 0.0, 0.2158], ["Ga", 0.6667, 0.3333, 0.2158], ["Ga", 0.8333, 0.6667, 0.2158], ["Ga", 0.8333, 0.1667, 0.2158], ["N", 0.1667, 0.6667, 0.2291], ["N", 0.3333, 1.0, 0.2291], ["N", 0.1667, 0.1667, 0.2291], ["N", 0.3333, 0.5, 0.2291], ["N", 0.5, 0.8333, 0.2291], ["N", 0.5, 0.3333, 0.2291], ["N", 0.6667, 0.6667, 0.2291], ["N", 0.8333, 1.0, 0.2291], ["N", 0.6667, 0.1667, 0.2291], ["N", 0.8333, 0.5, 0.2291], ["N", 0.0, 0.8333, 0.2291], ["N", 1.0, 0.3333, 0.2291], ["H", 0.3333, 1.0, 0.2503], ["H", 0.1667, 0.1667, 0.2503], ["H", 0.3333, 0.5, 0.2503], ["H", 0.5, 0.8333, 0.2503], ["H", 0.6667, 0.6667, 0.2503], ["H", 0.6667, 0.1667, 0.2503], ["H", 0.8333, 0.5, 0.2503], ["H", 0.0, 0.8333, 0.2503], ["H", 1.0, 0.3333, 0.2503], ["O", 0.5576, 0.7502, 0.9327], ["O", 0.0389, 0.6496, 0.6655], ["O", 0.4147, 0.6264, 0.7995], ["O", 0.6458, 0.2072, 0.9142], ["O", 0.7899, 0.6355, 0.6231], ["Si", 0.2256, 0.7899, 0.8468], ["O", 0.3449, 0.5129, 0.9166], ["O", 0.6752, 0.0225, 0.6103], ["O", 0.4929, 0.716, 0.7517], ["Si", 0.574, 0.1829, 0.7498], ["O", 0.3005, 0.198, 0.618], ["O", 0.7227, 0.365, 0.9631], ["O", 0.1437, 0.3142, 0.6214], ["Sn", 0.8237, 0.823, 0.7117], ["O", 0.1117, 0.5689, 0.713], ["O", 0.3767, 0.8291, 0.7815], ["Si", 0.4248, 0.6024, 0.9434], ["O", 0.3104, 0.125, 0.9636], ["O", 0.9766, 0.552, 0.7592], ["O", 0.8715, 0.4276, 0.8662], ["O", 0.8912, 0.2021, 0.8433], ["O", 0.4128, 0.3092, 0.8343], ["O", 0.3338, 0.0026, 0.9175], ["Si", 0.0349, 0.2009, 0.9482], ["O", 0.3088, 0.7462, 0.9064], ["Sn", 0.3035, 0.9588, 0.7854], ["O", 0.7704, 0.9433, 0.7414], ["Si", 0.3406, 0.0108, 0.9505], ["O", 0.5975, 0.4319, 0.8744], ["O", 0.4974, 0.1252, 0.7804], ["O", 0.749, 0.5603, 0.7885], ["O", 0.651, 0.5951, 0.6675], ["O", 0.1473, 0.4621, 0.8671], ["Sn", 0.8511, 0.7157, 0.815], ["O", 0.0718, 0.7866, 0.9093], ["O", 0.7054, 0.666, 0.744], ["O", 0.9664, 0.4152, 0.6211], ["O", 0.2186, 0.9203, 0.7484], ["O", 0.482, 0.5285, 0.9635], ["Si", 0.1629, 0.1902, 0.8914], ["O", 0.0171, 0.976, 0.714], ["O", 0.494, 0.0353, 0.9601], ["O", 0.0856, 0.6571, 0.859], ["O", 0.1371, 0.3044, 0.813], ["O", 0.0006, 0.053, 0.9619], ["Sn", 0.8751, 0.6913, 0.8938], ["O", 0.1093, 0.4482, 0.666], ["Si", 0.4419, 0.3933, 0.8634], ["Si", 0.0697, 0.4975, 0.7433], ["Si", 0.1357, 0.5955, 0.6802], ["O", 0.1006, 0.1822, 0.8614], ["O", 0.4357, 0.4115, 0.773], ["Si", 0.359, 0.6841, 0.7728], ["O", 0.7804, 0.7895, 0.9041], ["O", 0.6705, 0.8633, 0.6913], ["Sn", 0.096, 0.9705, 0.6767], ["O", 0.5559, 0.7704, 0.8778], ["Si", 0.3275, 0.9649, 0.7226], ["O", 0.8181, 0.647, 0.9626], ["Si", 0.2027, 0.9357, 0.8967], ["Sn", 0.3307, 0.6076, 0.8833], ["Sn", 0.6821, 0.3111, 0.8804], ["Si", 0.644, 0.6305, 0.6353], ["Sn", 0.7137, 0.1344, 0.8236], ["O", 0.802, 0.2066, 0.7881], ["O", 0.2142, 0.558, 0.7616], ["Si", 0.0366, 0.0191, 0.7902], ["O", 0.0405, 0.5182, 0.9091], ["Sn", 0.6898, 0.0933, 0.9387], ["O", 0.3411, 0.8659, 0.6114], ["Si", 0.6561, 0.8253, 0.9058], ["Sn", 0.8666, 0.1476, 0.7557], ["Sn", 0.7823, 0.2909, 0.6457], ["Sn", 0.5767, 0.6117, 0.7763], ["Sn", 0.3059, 0.3024, 0.8019], ["O", 0.0175, 0.1089, 0.7667], ["O", 0.8905, 0.2151, 0.9542], ["O", 0.4497, 0.1265, 0.7269], ["O", 0.3961, 0.8643, 0.7224], ["O", 0.6685, 0.7147, 0.8132], ["O", 0.6621, 0.79, 0.6278], ["O", 0.3297, 0.2998, 0.8874], ["O", 0.8941, 0.8179, 0.6708], ["O", 0.4301, 0.5345, 0.8559], ["O", 0.2602, 0.9204, 0.8671], ["O", 0.6644, 0.1036, 0.7398], ["Si", 0.1226, 0.4444, 0.6328], ["O", 0.2927, 0.7142, 0.6724], ["O", 0.0132, 0.044, 0.6193], ["O", 0.8826, 0.7322, 0.8541], ["O", 0.1966, 0.8388, 0.8171], ["O", 0.1595, 0.334, 0.9636], ["O", 0.1363, 0.0344, 0.8964], ["O", 0.2212, 0.8472, 0.9613], ["O", 0.972, 0.8513, 0.7869], ["O", 0.3431, 0.7386, 0.8475], ["O", 0.6175, 0.9337, 0.82], ["O", 0.7825, 0.4088, 0.675], ["Sn", 0.8422, 0.6086, 0.669], ["O", 0.1543, 0.163, 0.665], ["Si", 0.8273, 0.5169, 0.9502], ["O", 0.9691, 0.0345, 0.8191], ["Sn", 0.317, 0.8816, 0.6529], ["O", 0.9913, 0.33, 0.7395], ["O", 0.2404, 0.5811, 0.6184], ["O", 0.9923, 0.5536, 0.9609], ["O", 0.2123, 0.0912, 0.7937], ["O", 0.3152, 0.6439, 0.9608], ["Sn", 0.5249, 0.7462, 0.8347], ["Si", 0.0221, 0.1874, 0.8344], ["Si", 0.0337, 0.507, 0.8755], ["O", 0.6072, 0.1856, 0.848], ["O", 0.1682, 0.9211, 0.6424], ["O", 0.7205, 0.9909, 0.9091], ["O", 0.2574, 0.9495, 0.6926], ["O", 0.8649, 0.6513, 0.7114], ["O", 0.6702, 0.3475, 0.747], ["O", 0.6478, 0.2854, 0.6197], ["Si", 0.1573, 0.1718, 0.6317], ["O", 0.5051, 0.5218, 0.6196], ["O", 0.8212, 0.1476, 0.6598], ["Sn", 0.1653, 0.6675, 0.9354], ["O", 0.6854, 0.9898, 0.9738], ["Sn", 0.672, 0.9542, 0.6505], ["Sn", 0.8052, 0.5465, 0.7476], ["Sn", 0.5832, 0.897, 0.7255], ["O", 0.8014, 0.5191, 0.9163], ["O", 0.0765, 0.216, 0.9154], ["O", 0.5195, 0.9863, 0.6622]]}, "definitions": "The barrier for holes is the channel's valence edge less the insulator's, and that for electrons is the insulator's conduction edge less the channel's. By our own rule, the glass's valence edge passes over one filled level for every 20 anions, which in oxides usually puts it 0.2 to 0.7 eV under the highest, and with nitrogen can put it further. Its conduction edge passes over up to as many empty levels that are spread over fewer than ten atoms.", "notes_on_the_results": {"known_limit": "Against 12 measured cases on GaN and SiC, ten of this method's conduction edges were within about 0.8 eV, as often high as low. MgO's was about 3 eV too low, and that of an oxide of Al and Ti 1.5 eV too high. So a change in the barrier for electrons between insulators was no better than predicting none. "}, "run_times": ["r²SCAN and HSE06 on the channel's crystal (4 atoms): 11 s on 16 vCPUs (Intel Xeon).", "melt, quench and vibrations of the glass with PET-MAD, 6 runs (114 atoms): 2,376 to 2,597 s each on 4 vCPUs (AMD EPYC).", "r²SCAN relaxation of the glass in the DFT code, 6 runs (114 atoms): 171 to 1,532 s each on 16 vCPUs (AMD EPYC, Intel Xeon).", "levels of the glass in the DFT code, once with HSE06 and twice with dielectric-dependent PBE0, 6 runs (114 atoms): 334 to 746 s each on 16 vCPUs (AMD EPYC, Intel Xeon).", "melt and quench of the insulator on the channel with PET-MAD, 10 runs (297 atoms): 1,121 to 2,163 s each on 16 vCPUs (AMD EPYC, Intel Xeon).", "r²SCAN relaxation of the stack in the DFT code, 10 runs (387 atoms): 401 to 1,126 s each on 16 vCPUs (AMD EPYC, Intel Xeon)."]}